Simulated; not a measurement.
{"material": "amorphous SiO₂/largely crystalline HfO₂ with an oxide layer of Dy, at 10.9×10¹⁴ cations/cm²", "family": "thinner and thicker dipole layers between amorphous silica and largely crystalline hafnia", "design": {"dopant": "Dy", "codopant": null, "share": 50, "cations": 12}, "added_cations_1e14_per_cm2": {"Dy": 10.88}, "method": "Learned potentials made this structure. NEP89 quenched the two films, and PET-MAD relaxed them, and then, with every mass set to 25 u, melted the middle of the stack at 5000 K, held it at 3200 K for 4.5 ps, cooled it to 1400 K in 9 ps and then to 100 K, and relaxed it. r²SCAN in our DFT code at 500 eV (PAW, Γ point, dipole correction) then relaxed it for up to 12 steps, towards 0.12 eV/Å. Atoms tagged 0 stayed where the potentials put them, and those tagged 2 moved as one body. The undoped stacks' and crystalline oxides' values were calculated beforehand in our DFT code, with the same PAW files. A threshold shift is the vacuum step of a blank, which is the same stack with a layer of HfO₂, less this stack's. The learned potential is poor for open 4f shells, so it melted Y in place of Dy, and only the DFT relaxation tells the two apart. There Dy is trivalent, with its 4f electrons held in the core, so their levels are left out of the gap. The blank's layer has as many cations as this one. What HSE06 adds to the blank is taken from a blank with eight. No cell was tested for whether bonds still join the silica to the hafnia.", "check_against_measurements": "At this dose the method failed its check. With La, Al and Y, mean shifts from the blank were 0.37 V off, where predicting no shift gives 0.29, though the three came out in the measured order. From the stack with no layer, which wasn't the check's zero, they were 0.20 V off. The measured values were interpolated or scaled from other doses, and the other elements and quantities are unchecked at this one. Measured with Dy alone, in other stacks: about −0.25 V from a 1 nm cap, of which an unknown share reached the interface (Van Elshocht et al., Journal of Vacuum Science and Technology B 27, 209, 2009).", "limits": "There is no silicon channel, gate metal or fixed charge, and the layer was put at the interface by hand. The potentials have no explicit long-range electrostatics. PET-MAD's energies favour large dipoles more than r²SCAN's do, so it probably exaggerates differences between layers. The slab's free faces can set its gap. The melt's height is fixed by an assumed volume for each oxide, which the added thickness mostly repeats.", "note": "This is one small glass. Its step scatters from glass to glass by 0.6 to 1.2 V, depending on the layer, so only the mean of many is a prediction. A state's shares are as our DFT code divides it among the atoms, and another division would give other shares.", "caution": "Some of these results are doubtful; see the notes after them.", "zero_of_the_shifts": "The blank only adds HfO₂ to HfO₂, which should shift nothing, yet its vacuum step lies 0.41 ± 0.05 V from that of the stack with no layer, for an unknown cause. So the zero of these shifts is unsure by about that much, and those from the blank were mostly more negative than the measured ones.", "threshold_shift_of_all_cells_V": {"mean": -0.648, "standard_error": 0.07, "cells": 127, "mean_from_the_stack_with_no_layer": -0.243}, "r2SCAN": {"vacuum_step_hafnia_less_silica_eV": -0.806, "slab_gap_eV": 3.593, "highest_filled_state_shares": {"O": 0.93, "Si": 0.0, "Hf": 0.06, "Dy": 0.01}, "lowest_empty_state_shares": {"O": 0.43, "Si": 0.0, "Hf": 0.54, "Dy": 0.03}, "threshold_shift_V": -0.998, "largest_force_left_eV_per_angstrom": 0.088, "dopants": {"Dy": {"effective_coordination_number": 5.12, "oxygen_bond_angstrom": 2.253, "share_of_its_oxygens_on_Si": 0.57, "share_of_its_oxygens_on_Hf": 0.38}}, "Si_O_Si_bridges": 38, "oxygens_on_one_Si": 20, "O_O_bonds": 0}, "structure_from_the_learned_potentials": {"cell_angstrom": [10.5, 10.5, 31.0], "elements": "O O Si O O O O O O Si Si O Si Si Si O O O Si O O O Si O O O Si Si O O Si O O O Si O Si O O Si O O O O O Si O Si O Si Si O O Si Si Si O O O O O Si O O O O Si Si O O O O Hf Hf O Hf O O Hf O Hf O O Hf Hf O Hf O Hf O O O O O O Hf O O O O O Hf O Hf O O Hf Hf O O Hf O O O O O O O O O Hf O O O O Hf O O Hf Hf Hf O O Hf O Hf Hf O O O O O Hf O Dy O Dy O O Dy O O O O Dy O Dy O O O Dy O O Dy Dy O O O O Dy Dy Dy Dy O", "tags": "100001000111110101000100000111101001000111011101100111001001000100101010111212121111222121222211111122111121212122212122121122121111222222221122111111111111111111111111111111", "positions_angstrom": [[5.276, 4.466, 10.392], [2.27, 1.735, 8.633], [4.449, 5.534, 6.435], [8.019, 7.15, 5.443], [8.524, 3.012, 6.667], [10.168, 2.137, 10.977], [5.318, 6.712, 5.695], [0.569, 9.319, 8.883], [6.514, 10.289, 7.933], [2.774, 0.706, 9.902], [5.436, 5.715, 18.385], [5.913, 8.622, 10.026], [2.137, 9.097, 15.999], [5.815, 6.234, 13.03], [6.81, 8.898, 8.751], [9.397, 0.624, 13.747], [5.598, 1.404, 6.07], [8.364, 9.077, 9.411], [6.651, 0.181, 6.335], [6.735, 7.722, 7.641], [9.37, 0.597, 8.086], [2.109, 7.517, 16.358], [8.494, 4.187, 7.78], [1.124, 5.967, 8.558], [9.398, 8.479, 7.134], [2.342, 7.92, 7.412], [1.857, 1.486, 7.045], [9.7, 3.556, 10.464], [4.132, 1.311, 10.593], [1.352, 2.251, 15.644], [7.361, 3.507, 12.542], [7.057, 4.287, 8.48], [4.988, 4.326, 19.222], [2.818, 5.676, 6.341], [5.484, 4.293, 8.825], [2.466, 9.592, 14.473], [4.62, 2.615, 6.568], [8.17, 0.663, 5.898], [8.886, 5.684, 7.364], [6.061, 8.755, 11.66], [5.485, 6.662, 14.554], [4.572, 8.846, 12.236], [1.88, 10.378, 6.813], [7.13, 9.892, 12.091], [3.576, 3.574, 15.138], [1.345, 5.814, 10.159], [4.791, 5.529, 8.031], [2.43, 3.307, 16.268], [4.627, 1.045, 13.27], [1.972, 9.331, 8.047], [1.638, 6.504, 7.092], [8.012, 2.83, 13.859], [9.579, 6.946, 15.09], [3.982, 4.701, 11.344], [9.27, 1.555, 6.763], [6.573, 7.714, 6.021], [0.154, 4.881, 10.857], [0.367, 1.914, 6.486], [4.869, 4.063, 5.836], [6.298, 2.372, 11.966], [4.868, 2.918, 8.169], [9.285, 6.987, 6.481], [3.149, 9.836, 9.039], [3.798, 3.335, 12.175], [9.59, 3.572, 8.808], [6.321, 9.27, 5.548], [4.678, 1.977, 11.975], [9.541, 9.507, 8.39], [1.793, 0.171, 11.118], [3.066, 2.214, 6.248], [2.735, 5.017, 10.402], [0.346, 6.641, 6.09], [4.821, 0.142, 21.251], [9.767, 3.693, 18.98], [2.557, 3.435, 21.141], [3.094, 0.808, 24.02], [8.307, 2.926, 19.986], [8.343, 9.9, 23.541], [1.411, 5.125, 21.295], [6.592, 7.495, 25.554], [8.229, 10.134, 21.235], [10.004, 7.852, 18.284], [0.434, 2.015, 19.062], [5.145, 7.4, 21.459], [10.093, 6.056, 24.031], [3.089, 4.682, 25.505], [8.346, 3.391, 25.128], [2.849, 0.632, 21.921], [4.844, 8.643, 25.125], [8.589, 5.5, 19.863], [1.344, 7.172, 23.739], [4.842, 1.926, 23.734], [4.844, 7.174, 23.736], [3.091, 9.932, 25.488], [3.628, 8.8, 21.046], [9.9, 7.019, 20.104], [5.122, 6.845, 19.569], [3.3, 9.855, 16.841], [6.657, 0.76, 21.939], [3.284, 2.421, 17.39], [10.092, 7.494, 25.554], [3.093, 6.055, 24.031], [10.068, 5.897, 21.967], [1.565, 9.141, 21.477], [6.498, 3.498, 21.86], [10.085, 0.773, 21.859], [6.592, 6.058, 24.028], [7.074, 0.116, 17.238], [10.097, 2.241, 25.548], [8.961, 0.751, 16.686], [8.343, 8.646, 25.126], [10.47, 3.526, 21.225], [8.348, 4.65, 23.548], [1.347, 1.926, 23.729], [1.339, 9.897, 23.541], [6.363, 8.934, 21.174], [6.596, 9.938, 25.497], [6.489, 6.014, 21.923], [4.849, 9.898, 23.542], [10.098, 4.684, 25.505], [8.237, 4.296, 21.437], [3.093, 2.238, 25.554], [4.672, 2.143, 20.699], [8.244, 10.306, 19.243], [4.839, 4.648, 23.549], [4.843, 3.391, 25.129], [5.807, 0.737, 15.725], [6.594, 4.684, 25.499], [4.805, 2.202, 18.705], [4.714, 4.038, 21.445], [1.134, 1.838, 20.966], [1.356, 10.301, 19.956], [8.342, 7.174, 23.737], [10.095, 0.806, 24.021], [6.593, 2.244, 25.55], [1.344, 8.641, 25.126], [6.593, 0.809, 24.022], [3.096, 7.492, 25.557], [10.093, 9.936, 25.496], [8.345, 1.925, 23.734], [4.717, 0.144, 19.221], [9.74, 8.728, 21.177], [1.346, 3.39, 25.127], [1.344, 4.646, 23.546], [10.294, 10.309, 18.38], [4.344, 5.913, 12.359], [2.472, 8.605, 12.442], [6.636, 4.851, 13.043], [6.51, 1.88, 17.961], [9.662, 2.397, 15.47], [1.394, 7.287, 20.735], [3.419, 5.857, 21.856], [4.475, 6.369, 17.215], [1.88, 4.783, 16.604], [6.865, 7.302, 16.178], [0.621, 5.308, 19.328], [0.22, 6.215, 16.922], [6.691, 7.311, 12.208], [0.693, 9.704, 16.43], [1.298, 7.155, 11.022], [9.681, 9.272, 14.903], [8.346, 3.95, 11.323], [0.033, 8.734, 12.856], [10.059, 0.147, 11.745], [0.012, 6.591, 12.981], [9.65, 4.052, 16.994], [6.149, 8.82, 17.56], [1.952, 6.664, 13.69], [7.591, 9.317, 15.376], [3.729, 1.026, 15.252], [4.206, 8.631, 18.416], [3.384, 5.889, 15.252], [6.973, 0.632, 13.858], [6.881, 5.756, 17.703]]}, "structure_after_r2SCAN": {"cell_angstrom": [10.5, 10.5, 31.0], "elements": "O O Si O O O O O O Si Si O Si Si Si O O O Si O O O Si O O O Si Si O O Si O O O Si O Si O O Si O O O O O Si O Si O Si Si O O Si Si Si O O O O O Si O O O O Si Si O O O O Hf Hf O Hf O O Hf O Hf O O Hf Hf O Hf O Hf O O O O O O Hf O O O O O Hf O Hf O O Hf Hf O O Hf O O O O O O O O O Hf O O O O Hf O O Hf Hf Hf O O Hf O Hf Hf O O O O O Hf O Dy O Dy O O Dy O O O O Dy O Dy O O O Dy O O Dy Dy O O O O Dy Dy Dy Dy O", "tags": "100001000111110101000100000111101001000111011101100111001001000100101010111212121111222121222211111122111121212122212122121122121111222222221122111111111111111111111111111111", "positions_angstrom": [[5.256, 4.526, 10.381], [2.27, 1.735, 8.633], [4.449, 5.534, 6.435], [8.019, 7.15, 5.443], [8.524, 3.012, 6.667], [10.295, 2.264, 10.98], [5.318, 6.712, 5.695], [0.569, 9.319, 8.883], [6.514, 10.289, 7.933], [2.793, 0.72, 9.872], [5.277, 5.851, 18.034], [5.851, 8.633, 9.97], [2.042, 9.214, 15.786], [5.836, 6.268, 12.976], [6.81, 8.898, 8.751], [9.412, 0.717, 13.547], [5.598, 1.404, 6.07], [8.361, 9.077, 9.406], [6.651, 0.181, 6.335], [6.735, 7.722, 7.641], [9.37, 0.597, 8.086], [1.916, 7.641, 16.06], [8.494, 4.187, 7.78], [1.124, 5.967, 8.558], [9.398, 8.479, 7.134], [2.342, 7.92, 7.412], [1.857, 1.486, 7.045], [9.731, 3.63, 10.453], [4.188, 1.294, 10.477], [1.423, 2.406, 15.199], [7.345, 3.548, 12.45], [7.057, 4.287, 8.48], [4.833, 4.465, 18.857], [2.818, 5.676, 6.341], [5.484, 4.293, 8.825], [2.334, 9.709, 14.253], [4.62, 2.615, 6.568], [8.17, 0.663, 5.898], [8.886, 5.684, 7.364], [6.002, 8.768, 11.603], [5.568, 6.78, 14.473], [4.522, 8.805, 12.194], [1.88, 10.378, 6.813], [7.049, 9.927, 11.995], [3.625, 3.877, 14.808], [1.336, 5.885, 10.148], [4.791, 5.529, 8.031], [2.463, 3.475, 15.863], [4.639, 1.035, 13.117], [1.972, 9.331, 8.047], [1.638, 6.504, 7.092], [7.979, 2.838, 13.743], [9.39, 7.075, 14.857], [3.958, 4.717, 11.342], [9.27, 1.555, 6.763], [6.573, 7.714, 6.021], [0.117, 4.997, 10.838], [0.367, 1.914, 6.486], [4.869, 4.063, 5.836], [6.285, 2.442, 11.833], [4.868, 2.918, 8.169], [9.285, 6.987, 6.481], [3.149, 9.836, 9.039], [3.74, 3.296, 12.048], [9.59, 3.572, 8.808], [6.321, 9.27, 5.548], [4.69, 1.991, 11.851], [9.541, 9.507, 8.39], [1.801, 0.224, 11.076], [3.066, 2.214, 6.248], [2.713, 5.097, 10.427], [0.346, 6.641, 6.09], [4.749, 0.343, 20.822], [9.64, 3.86, 18.634], [2.444, 3.635, 20.761], [3.0, 1.011, 23.61], [8.194, 3.101, 19.66], [8.25, 10.102, 23.131], [1.307, 5.347, 20.882], [6.498, 7.698, 25.145], [8.124, 10.343, 20.889], [9.764, 7.997, 17.831], [0.305, 2.178, 18.686], [5.083, 7.592, 21.104], [9.999, 6.258, 23.621], [2.996, 4.884, 25.095], [8.253, 3.594, 24.718], [2.771, 0.809, 21.521], [4.751, 8.845, 24.716], [8.48, 5.686, 19.444], [1.251, 7.374, 23.329], [4.748, 2.129, 23.325], [4.75, 7.377, 23.327], [2.998, 10.135, 25.078], [3.582, 8.994, 20.572], [9.79, 7.213, 19.676], [5.154, 6.954, 19.265], [3.275, 9.897, 16.573], [6.557, 0.981, 21.535], [3.305, 2.532, 16.955], [9.998, 7.697, 25.144], [3.0, 6.258, 23.622], [9.971, 6.127, 21.548], [1.499, 9.337, 21.061], [6.348, 3.715, 21.442], [10.0, 0.987, 21.457], [6.499, 6.261, 23.618], [7.009, 0.242, 17.036], [10.004, 2.444, 25.138], [8.901, 0.863, 16.416], [8.25, 8.848, 24.716], [10.396, 3.752, 20.789], [8.255, 4.853, 23.138], [1.254, 2.128, 23.319], [1.245, 10.1, 23.131], [6.298, 9.131, 20.814], [6.502, 10.14, 25.088], [6.47, 6.251, 21.546], [4.755, 10.101, 23.132], [10.004, 4.886, 25.096], [8.076, 4.522, 21.045], [3.0, 2.441, 25.145], [4.539, 2.299, 20.265], [8.108, 10.509, 18.917], [4.745, 4.85, 23.139], [4.749, 3.594, 24.72], [5.667, 0.784, 15.568], [6.5, 4.887, 25.09], [4.838, 2.374, 18.274], [4.551, 4.192, 21.022], [1.053, 2.037, 20.572], [1.335, 10.515, 19.564], [8.248, 7.377, 23.327], [10.002, 1.009, 23.612], [6.5, 2.447, 25.141], [1.25, 8.844, 24.716], [6.5, 1.012, 23.613], [3.002, 7.694, 25.147], [9.999, 10.138, 25.086], [8.251, 2.128, 23.325], [4.873, 0.314, 18.775], [9.697, 8.985, 20.676], [1.252, 3.593, 24.717], [1.25, 4.849, 23.136], [10.18, 10.463, 18.13], [4.329, 5.877, 12.416], [2.395, 8.695, 12.281], [6.668, 4.898, 12.983], [6.568, 2.135, 17.59], [9.698, 2.462, 15.212], [1.3, 7.495, 20.29], [3.319, 6.063, 21.448], [4.192, 6.556, 17.043], [1.848, 4.898, 16.278], [7.146, 7.385, 15.916], [0.496, 5.529, 18.9], [0.183, 6.286, 16.614], [6.666, 7.314, 12.073], [0.669, 9.941, 16.239], [1.25, 7.283, 10.886], [9.671, 9.414, 14.725], [8.347, 3.986, 11.252], [-0.042, 8.833, 12.674], [10.041, 0.233, 11.592], [-0.112, 6.72, 12.8], [9.61, 4.189, 16.632], [6.242, 8.842, 17.293], [1.826, 6.774, 13.496], [7.577, 9.495, 15.128], [3.616, 1.056, 15.028], [4.285, 8.739, 18.102], [3.365, 6.088, 14.996], [6.922, 0.692, 13.751], [6.672, 5.776, 17.28]]}, "notes_on_the_results": {"known_limit": "Where our DFT code holds a lanthanide's 4f shell in the core, it uses pslibrary's PAW files with an added f projector. That projector was set by agreement with VASP, so a repeat in VASP isn't wholly independent. "}, "run_times": ["melt and quench of 2 cells with the learned potential PET-MAD, 64 runs (174 atoms): 2,479 to 5,408 s each on 4 vCPUs (AMD EPYC, Intel Xeon).", "r²SCAN relaxation in our DFT code, 127 runs (174 atoms): 151 to 1,354 s each on 16 vCPUs (AMD EPYC, Intel Xeon).", "HSE06 single point in our DFT code, 4 runs (174 atoms): 646 to 1,273 s each on 16 vCPUs (AMD EPYC, Intel Xeon)."]}